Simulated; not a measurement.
{"material": "Sn(100) on YB₆(111) (calcium hexaboride structure)", "family": "metal films on borides", "design": {"metal": "Sn(100)", "substrate": "YB6(111)"}, "interface": "Sn(100) on YB₆(111) (calcium hexaboride structure)", "metal_structure": "β-tin", "model": "A clean film on a clean face, at 0 K. It is strained to a common cell with at least six of its atoms to a layer, and never to a smaller one or a multiple of that, even where the two lattices match, so it usually meets the face at many different sites. The work of adhesion is the work to part them, or twice the metal's surface energy if that is less. The contact angle follows from it by the Young–Dupré equation.", "method": "r²SCAN+rVV10 with PAW at 450 eV, in the DFT code. The learned potential PET-MAD searched for the face's reconstruction and the film's placing, and DFT relaxed the lowest that it found, with the ceramic's lower half held and the film's outer layers rigid. There is no dipole correction. Each material's crystal and surface energy, and an insulator's band edges, were calculated once beforehand, and aren't among this design's timed runs.", "check_against_measurements": {"summary": "The work of adhesion was compared with published wetting, mostly read at second hand (Samsonov 1973, Passerone 2006 and 2007, and others). Nearly all is of liquid drops, whose works were divided by 0.78, the median ratio of the liquids' measured tensions to the calculated surface energies. On 18 pairs, changes were 1.21 J/m² off, against 1.36 for predicting none. All 18 were calculated to wet fully, though 13 were measured at over 90°, perhaps on oxidised faces. Each value is then twice the metal's surface energy, whatever the substrate. With one disputed pair, Cu on TiB₂, the method is no better than predicting no change. The height is unchecked. Those pairs are all on TiB₂, ZrB₂ and HfB₂, so the other borides are unchecked, as are films of Sb, Bi and compounds.", "properties": {"work of adhesion": {"bar": "missed, with an error in a change of 1.21 J/m² where at most 0.45 was allowed, and 55% of signs right where 80% were needed", "least_change_taken_as_resolved": "1.3 J/m²"}}}, "work_of_adhesion_J_per_m2": 0.95, "work_to_part_J_per_m2": 0.95, "work_to_part_before_sides_relax_J_per_m2": 1.16, "work_to_part_by_PET_MAD_J_per_m2": 0.73, "given_back_as_sides_relax_J_per_m2": {"film": 0.02, "ceramic": 0.19}, "contact_angle_degrees": 53, "metal_surface_energy_J_per_m2": 0.59, "ceramic_surface_energy_mean_of_both_faces_J_per_m2": 1.6, "first_layer_above_highest_ceramic_atom_angstrom": 2.26, "first_layer_to_nearest_ceramic_atom": {"Sn–B": {"least_angstrom": 2.5, "mean_angstrom": 2.52, "film_atoms": 6, "film_atoms_near_the_least": 6, "near_means_within_angstrom": 0.35}, "Sn–Y": {"least_angstrom": 3.4, "mean_angstrom": 3.55, "film_atoms": 6, "film_atoms_near_the_least": 5, "near_means_within_angstrom": 0.35}}, "in_the_top_angstrom_of_a_cell_of_the_bare_face": "6 B and 1 Y", "area_angstrom2": 57.8, "film_principal_strains": [0.057, -0.0155], "angle_as_laid_between_film_shortest_in_plane_bond_and_face_shortest_repeat_degrees": 16.1, "k_mesh": [5, 3, 1], "crystals": ["YB₆ is indexed in Pm-3m, with a = 4.084 Å, as DFT relaxed it. It started from the Materials Project's entry mp-2203, which PET-MAD relaxed first."], "structure_relaxed_by_PET_MAD": {"cell_angstrom": [[5.776, 0.0, 0.0], [-0.0, 10.005, 0.0], [0.0, 0.0, 30.046]], "elements": ["B", "B", "B", "B", "B", "B", "Y", "Y", "B", "B", "B", "B", "B", "B", "B", "B", "B", "B", "B", "B", "Y", "Y", "B", "B", "B", "B", "B", "B", "B", "B", "B", "B", "B", "B", "Y", "Y", "B", "B", "B", "B", "B", "B", "B", "B", "B", "B", "B", "B", "Y", "Y", "B", "B", "B", "B", "B", "B", "Sn", "Sn", "Sn", "Sn", "Sn", "Sn", "Sn", "Sn", "Sn", "Sn", "Sn", "Sn", "Sn", "Sn", "Sn", "Sn", "Sn", "Sn", "Sn", "Sn", "Sn", "Sn", "Sn", "Sn"], "positions_angstrom": [[3.692, 4.54, 5.501], [0.804, 9.542, 5.501], [2.086, 4.538, 5.502], [4.974, 9.541, 5.502], [0.0, 0.928, 5.5], [2.888, 5.93, 5.5], [2.886, 1.671, 6.113], [5.774, 6.673, 6.113], [4.915, 3.833, 6.274], [2.027, 8.835, 6.274], [0.862, 3.832, 6.275], [3.75, 8.835, 6.275], [0.0, 2.34, 6.273], [2.888, 7.342, 6.273], [0.869, 2.832, 7.724], [3.757, 7.835, 7.724], [4.907, 2.833, 7.724], [2.018, 7.835, 7.724], [0.0, 4.338, 7.724], [2.888, 9.341, 7.724], [0.0, 0.007, 8.303], [2.888, 5.01, 8.303], [2.018, 2.17, 8.683], [4.906, 7.172, 8.683], [3.758, 2.17, 8.683], [0.87, 7.172, 8.683], [2.888, 0.663, 8.683], [0.0, 5.665, 8.683], [3.762, 1.152, 10.102], [0.858, 6.153, 10.097], [2.017, 1.179, 10.107], [4.891, 6.181, 10.098], [2.905, 2.679, 10.098], [0.018, 7.677, 10.101], [0.015, 3.296, 10.691], [2.898, 8.404, 10.757], [4.909, 0.477, 11.049], [1.998, 5.486, 11.044], [0.868, 0.524, 11.057], [3.729, 5.533, 11.042], [2.902, 4.008, 11.038], [5.82, 9.0, 11.054], [3.762, 4.536, 12.478], [0.911, 9.54, 12.5], [2.017, 4.466, 12.484], [4.943, 9.46, 12.489], [5.745, 1.005, 12.493], [2.836, 6.018, 12.488], [2.958, 1.77, 12.843], [5.752, 6.525, 12.814], [4.967, 3.885, 13.358], [2.133, 8.946, 13.424], [0.861, 3.73, 13.382], [3.801, 8.716, 13.385], [-0.129, 2.371, 13.389], [2.784, 7.38, 13.398], [7.74, 10.118, 15.633], [7.705, 13.495, 15.667], [7.65, 16.843, 15.641], [4.903, 11.511, 15.669], [4.827, 14.839, 15.672], [4.725, 18.164, 15.614], [4.852, 8.613, 18.679], [4.795, 11.966, 18.664], [4.825, 15.298, 18.689], [7.748, 9.717, 18.658], [7.685, 13.01, 18.67], [7.703, 16.383, 18.684], [7.715, 10.409, 21.612], [7.715, 13.744, 21.612], [7.715, 17.078, 21.612], [4.827, 11.243, 21.612], [4.827, 14.577, 21.612], [4.827, 17.912, 21.612], [4.827, 8.741, 24.546], [4.827, 12.076, 24.546], [4.827, 15.411, 24.546], [7.715, 9.575, 24.546], [7.715, 12.91, 24.546], [7.715, 16.245, 24.546]]}, "structure_relaxed_by_DFT": {"cell_angstrom": [[5.776, 0.0, 0.0], [-0.0, 10.005, 0.0], [0.0, 0.0, 30.046]], "elements": ["B", "B", "B", "B", "B", "B", "Y", "Y", "B", "B", "B", "B", "B", "B", "B", "B", "B", "B", "B", "B", "Y", "Y", "B", "B", "B", "B", "B", "B", "B", "B", "B", "B", "B", "B", "Y", "Y", "B", "B", "B", "B", "B", "B", "B", "B", "B", "B", "B", "B", "Y", "Y", "B", "B", "B", "B", "B", "B", "Sn", "Sn", "Sn", "Sn", "Sn", "Sn", "Sn", "Sn", "Sn", "Sn", "Sn", "Sn", "Sn", "Sn", "Sn", "Sn", "Sn", "Sn", "Sn", "Sn", "Sn", "Sn", "Sn", "Sn"], "positions_angstrom": [[3.692, 4.54, 5.501], [0.804, 9.542, 5.501], [2.086, 4.538, 5.502], [4.974, 9.541, 5.502], [0.0, 0.928, 5.5], [2.888, 5.93, 5.5], [2.886, 1.671, 6.113], [5.774, 6.673, 6.113], [4.915, 3.833, 6.274], [2.027, 8.835, 6.274], [0.862, 3.832, 6.275], [3.75, 8.835, 6.275], [0.0, 2.34, 6.273], [2.888, 7.342, 6.273], [0.869, 2.832, 7.724], [3.757, 7.835, 7.724], [4.907, 2.833, 7.724], [2.018, 7.835, 7.724], [0.0, 4.338, 7.724], [2.888, 9.341, 7.724], [0.0, 0.007, 8.303], [2.888, 5.01, 8.303], [2.018, 2.17, 8.683], [4.906, 7.172, 8.683], [3.758, 2.17, 8.683], [0.87, 7.172, 8.683], [2.888, 0.663, 8.683], [0.0, 5.665, 8.683], [3.756, 1.142, 10.107], [0.857, 6.145, 10.1], [2.01, 1.188, 10.109], [4.89, 6.19, 10.102], [2.917, 2.677, 10.101], [0.029, 7.676, 10.106], [0.035, 3.308, 10.545], [2.906, 8.356, 10.549], [4.898, 0.46, 11.067], [1.994, 5.472, 11.054], [0.863, 0.537, 11.07], [3.731, 5.542, 11.053], [2.924, 4.006, 11.047], [5.84, 8.997, 11.067], [3.785, 4.553, 12.485], [0.931, 9.55, 12.507], [2.036, 4.445, 12.489], [4.958, 9.43, 12.5], [5.723, 1.004, 12.505], [2.82, 6.02, 12.491], [2.91, 1.755, 12.747], [5.76, 6.552, 12.744], [4.998, 3.925, 13.392], [2.168, 8.982, 13.438], [0.898, 3.699, 13.415], [3.817, 8.691, 13.413], [-0.147, 2.367, 13.418], [2.755, 7.384, 13.396], [7.81, 10.234, 15.657], [7.579, 13.78, 15.74], [7.598, 16.997, 15.688], [4.9, 11.386, 15.662], [4.684, 14.75, 15.729], [4.708, 18.012, 15.687], [4.852, 8.765, 18.6], [4.756, 12.055, 18.545], [4.704, 15.432, 18.605], [7.719, 9.664, 18.573], [7.659, 12.913, 18.592], [7.592, 16.242, 18.596], [7.668, 10.425, 21.493], [7.668, 13.76, 21.493], [7.668, 17.095, 21.493], [4.78, 11.259, 21.493], [4.78, 14.594, 21.493], [4.78, 17.929, 21.493], [4.78, 8.758, 24.427], [4.78, 12.093, 24.427], [4.78, 15.428, 24.427], [7.668, 9.592, 24.427], [7.668, 12.927, 24.427], [7.668, 16.261, 24.427]]}, "run_times": ["search of a film's placings with PET-MAD (80 atoms): 63 s on 16 vCPUs (AMD EPYC).", "r²SCAN+rVV10 relaxation of a slab, 5 runs (24 to 80 atoms): 40 to 220 s each on 16 vCPUs (AMD EPYC)."]}